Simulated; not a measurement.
{"formula": "CuPtF6", "space_group": "P-1", "property": "electronic permittivity and Born charges", "method": {"name": "HSE06 perturbation theory, with the ions held, on the structure from r²SCAN, in its magnetic order", "program": "dft", "known_error": "In our tests of HSE06 on 15 magnetic insulators, beside four in which it gave no value or didn't finish, the electronic permittivity was typically 6% from the measured one, and no crystal's mean error was much over 10%, except in two compounds of Eu, whose values were 20 and 51% too high."}, "notes": ["The indices and the reflectance, at normal incidence, hold well below the gap and above the vibrations, and the polarisability is by Clausius and Mossotti's relation. A single permittivity is a mean over directions, and the single index and the reflectance follow from the mean electronic permittivity. The principal indices are listed lowest first, and the birefringence is their spread.", "Tensors have x along a and y in the plane of a and b, and a Born tensor is that of the atom at its site's listed position, with a row for each direction of the field. An element's sites are numbered in the structure's order.", "The structure's stability wasn't tested in HSE06.", "The values leave out spin–orbit coupling.", "The remaining notes are on the crystal's structure and ground state.", "r²SCAN can choose the wrong magnetic order, or give one to a crystal that really has none."], "caution": "Some of these results are doubtful; see the notes after them.", "structure": {"cell": {"a": 4.939, "b": 4.906, "c": 9.615, "alpha": 75.77, "beta": 75.9, "gamma": 60.15}, "sites": [["Cu", "1a", 0, 0, 0], ["Cu", "1h", 0.5, 0.5, 0.5], ["Pt", "2i", 0.2173, 0.2725, 0.2502], ["F", "2i", 0.053, 0.357, 0.8754], ["F", "2i", 0.1521, 0.7593, 0.6253], ["F", "2i", 0.1944, 0.5432, 0.3732], ["F", "2i", 0.2517, -0.0118, 0.1264], ["F", "2i", 0.4204, 0.7032, 0.8703], ["F", "2i", 0.4905, 0.9057, 0.3727]], "relaxed_in": "r²SCAN", "starting_structure": "a measured one from the Crystallography Open Database"}, "values": {"electronic_permittivity": 2.94, "refractive_index": 1.71, "principal_refractive_indices": [1.697, 1.701, 1.743], "birefringence": 0.046, "reflectance_below_the_gap": 0.069, "electronic_polarisability_Å3_per_formula_unit": 9.08, "electronic_permittivity_tensor": [[2.88, 0, 0], [0, 2.89, -0.01], [0, -0.01, 3.04]], "born_charges_e": [{"site": "Cu1", "mean": 2.57, "tensor": [[2.49, -0.26, 0.13], [0.66, 2.36, -0.05], [0.05, -0.19, 2.86]]}, {"site": "Cu2", "mean": 2.6, "tensor": [[2.42, -0.62, -0.11], [0.29, 2.5, 0.07], [0, 0.17, 2.87]]}, {"site": "Pt", "mean": 3.33, "tensor": [[3.28, 0.41, 0], [-0.39, 3.32, -0.01], [0, 0, 3.39]]}, {"site": "F1", "mean": -1.01, "tensor": [[-0.52, 0.22, -0.15], [0.15, -1.42, 0.85], [-0.11, 0.81, -1.09]]}, {"site": "F2", "mean": -1.05, "tensor": [[-1.42, 0.37, 0.87], [0.29, -0.58, -0.32], [0.83, -0.34, -1.14]]}, {"site": "F3", "mean": -0.94, "tensor": [[-0.93, -0.43, -0.56], [-0.45, -0.91, -0.51], [-0.54, -0.49, -0.99]]}, {"site": "F4", "mean": -1.03, "tensor": [[-1.04, -0.51, -0.69], [-0.54, -0.93, -0.58], [-0.66, -0.58, -1.11]]}, {"site": "F5", "mean": -0.92, "tensor": [[-1.29, 0.18, 0.67], [0.23, -0.53, -0.2], [0.69, -0.14, -0.93]]}, {"site": "F6", "mean": -0.97, "tensor": [[-0.54, 0.19, -0.15], [0.24, -1.38, 0.77], [-0.23, 0.74, -1.0]]}]}, "ground_state": {"method": "r²SCAN", "program": "dft", "energy_above_hull_meV_per_atom": 0, "magnetic_order": "ferromagnetic", "kind_of_order_is_decided_in_this_method": false}, "notes_on_the_results": {"notes": ["Where the gap without exact exchange is narrow or closed, as it is here, HSE06's electronic permittivity can be far off.", "The remaining notes are on the crystal's structure and ground state.", "The magnetic order is undecided, since the lowest states are too close to rank with confidence.", "Without a U, the gap in r²SCAN of a compound with moments on an open d shell can be several times too narrow."]}, "run_times": {"this_property": ["HSE06 single point (16 atoms, 60 k-points, spin-polarised): 60 s on 16 vCPUs (AMD EPYC).", "HSE06 DFPT permittivity and Born charges with their ground state (16 atoms, 60 k-points, spin-polarised): 18 min on 32 vCPUs (AMD EPYC).", "Together these used 9.6 vCPU-hours."]}}